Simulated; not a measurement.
{"material": "amorphous SiO₂/largely crystalline HfO₂ with an oxide layer of 75% Nb and 25% Ge", "family": "dipole layers between amorphous silica and largely crystalline hafnia", "design": {"dopant": "Ge", "codopant": "Nb", "share": 75}, "added_cations_1e14_per_cm2": {"Ge": 1.81, "Nb": 5.44}, "method": "Learned potentials made this structure. NEP89 quenched the two films, and PET-MAD relaxed them, and then, with every mass set to 25 u, melted the middle of the stack at 5000 K, held it at 3200 K for 4.5 ps, cooled it to 1400 K in 9 ps and then to 100 K, and relaxed it. r²SCAN at 500 eV (PAW, Γ point, dipole correction) then relaxed it for up to 12 steps, towards 0.12 eV/Å. Atoms tagged 0 stayed where the potentials put them, and those tagged 2 moved as one body. The undoped stacks' and crystalline oxides' values were calculated beforehand in the DFT code, with the same PAW files. A threshold shift is the vacuum step of a blank, which is the same stack with a layer of HfO₂, less this stack's.", "check_against_measurements": "This method missed its check: for six elements, differences between mean shifts were 0.32 V off, where 0.25 was allowed and predicting no change gives 0.44. That supports a large change's direction, and not its size. The other quantities are unchecked. No measured shift was compared for Ge. No measured shift was compared for Nb.", "limits": "There is no silicon channel, gate metal or fixed charge, and the layer was put at the interface by hand. The potentials have no explicit long-range electrostatics. PET-MAD's energies favour large dipoles more than r²SCAN's do, so it probably exaggerates differences between layers. The slab's free faces can set its gap. The melt's height is fixed by an assumed volume for each oxide, which the added thickness mostly repeats.", "note": "This is one small glass. Its step scatters from glass to glass by 0.6 to 1.2 V, depending on the layer, so only the mean of many is a prediction. A state's shares are as the DFT code divides it among the atoms, and another division would give other shares.", "zero_of_the_shifts": "The blank only adds HfO₂ to HfO₂, which should shift nothing, yet its vacuum step lies 0.26 ± 0.05 V from that of the stack with no layer, for an unknown cause. So the zero of these shifts is unsure by about that much, and those from the blank were mostly more negative than the measured ones. This layer's mean shift is negative from the blank and positive from the stack with no layer, so the calculation doesn't show which way it moves a threshold.", "threshold_shift_of_all_cells_V": {"mean": -0.16, "standard_error": 0.061, "cells": 126, "mean_from_the_stack_with_no_layer": 0.1}, "r2SCAN": {"vacuum_step_hafnia_less_silica_eV": -0.794, "slab_gap_eV": 3.397, "highest_filled_state_shares": {"O": 0.95, "Si": 0.0, "Hf": 0.05, "Nb": 0.0, "Ge": 0.0}, "lowest_empty_state_shares": {"O": 0.33, "Si": 0.01, "Hf": 0.01, "Nb": 0.65, "Ge": 0.01}, "threshold_shift_V": -0.473, "largest_force_left_eV_per_angstrom": 0.109, "dopants": {"Ge": {"effective_coordination_number": 4.25, "oxygen_bond_angstrom": 1.789, "share_of_its_oxygens_on_Si": 0.12, "share_of_its_oxygens_on_Hf": 0.5}, "Nb": {"effective_coordination_number": 4.47, "oxygen_bond_angstrom": 1.897, "share_of_its_oxygens_on_Si": 0.22, "share_of_its_oxygens_on_Hf": 0.35}}, "Si_O_Si_bridges": 45, "oxygens_on_one_Si": 6, "O_O_bonds": 0}, "structure_from_the_learned_potentials": {"cell_angstrom": [10.5, 10.5, 30.0], "elements": "O O Si O O O O O O Si Si O Si Si Si O O O Si O O O Si O O O Si Si O O Si O O O Si O Si O O Si O O O O O Si O Si O Si Si O O Si Si Si O O O O O Si O O O O Si Si O O O O Hf O O Hf Hf O O Hf O O O Hf O O O O O O O O O Hf O O O Hf Hf O O Hf O Hf O O Hf O Hf O Hf O O O Hf O Hf Hf O O O O O Hf Hf O Hf Hf Hf Hf O O O O O O Hf O O O O Hf O O Nb O O O O Ge O Nb O O Nb O O O O Ge O O O Nb O O O Nb Nb O O", "tags": "011110111000001011111011111000010110111000100010011000110110111011010101211221211111222112112222112221111222212121111222221121121111112211222222111111111111111111111111111", "positions_angstrom": [[4.499, 5.243, 8.225], [2.063, 2.569, 9.762], [5.432, 5.971, 12.208], [1.9, 4.11, 17.202], [3.031, 6.5, 16.409], [5.368, 9.921, 8.055], [6.538, 6.911, 12.928], [8.899, 0.427, 10.627], [0.211, 6.855, 9.894], [0.792, 3.009, 8.876], [7.914, 2.068, 6.601], [8.447, 5.785, 8.735], [2.76, 0.124, 5.861], [0.438, 2.083, 6.091], [9.049, 6.726, 9.976], [2.792, 8.955, 5.448], [1.19, 6.533, 12.524], [8.447, 8.226, 10.357], [0.362, 5.938, 11.274], [9.206, 5.844, 11.39], [9.082, 9.453, 12.804], [0.823, 3.657, 5.706], [3.072, 9.76, 11.306], [5.916, 0.958, 10.042], [6.809, 9.829, 11.793], [8.086, 2.901, 11.471], [2.372, 3.585, 10.977], [3.788, 9.513, 8.248], [1.086, 4.467, 8.157], [6.609, 2.054, 5.596], [2.963, 7.455, 6.278], [2.909, 8.215, 11.641], [4.731, 3.863, 5.971], [5.999, 4.467, 12.495], [4.931, 4.897, 9.75], [4.02, 1.155, 5.442], [2.66, 7.18, 12.83], [1.754, 0.101, 11.707], [4.322, 10.428, 12.07], [8.201, 5.135, 7.278], [9.337, 1.757, 5.848], [6.716, 5.608, 6.709], [0.068, 3.362, 15.601], [8.079, 3.522, 7.305], [2.84, 0.066, 7.48], [6.01, 0.874, 8.471], [6.019, 3.704, 10.033], [5.057, 2.26, 6.129], [9.622, 5.495, 6.507], [9.311, 1.987, 10.958], [6.513, 3.256, 11.555], [3.342, 8.028, 7.755], [1.396, 0.926, 5.401], [5.08, 5.308, 6.696], [1.423, 1.449, 12.52], [6.94, 6.593, 14.475], [7.493, 1.018, 7.792], [2.494, 2.66, 12.29], [5.456, 6.208, 10.585], [1.676, 6.366, 6.295], [3.63, 4.468, 10.608], [5.73, 0.51, 11.582], [9.906, 2.774, 9.682], [4.261, 6.503, 5.898], [3.397, 9.782, 9.762], [0.341, 6.272, 16.105], [0.707, 5.04, 6.645], [8.34, 9.56, 11.33], [0.707, 1.94, 7.673], [1.048, 4.506, 11.044], [5.08, 1.998, 7.742], [5.896, 1.942, 12.299], [9.028, 4.696, 23.06], [5.549, 10.22, 20.826], [8.193, 0.268, 18.465], [3.776, 2.109, 24.166], [7.276, 2.11, 24.168], [1.498, 1.158, 14.105], [5.525, 6.058, 24.541], [1.904, 8.969, 19.298], [2.05, 10.22, 20.969], [5.513, 6.378, 15.196], [9.088, 7.538, 20.8], [9.156, 9.066, 19.325], [0.272, 8.832, 22.784], [9.029, 3.254, 24.59], [3.776, 8.832, 22.781], [5.356, 4.926, 20.944], [5.769, 0.187, 18.157], [3.78, 6.11, 22.582], [5.451, 7.495, 20.711], [0.202, 7.802, 18.922], [7.27, 8.831, 22.783], [9.02, 9.944, 23.067], [7.274, 6.112, 22.582], [9.021, 0.81, 24.54], [2.099, 4.951, 20.756], [0.269, 6.395, 20.458], [5.524, 9.948, 23.07], [7.28, 3.582, 22.774], [2.025, 3.251, 24.584], [0.272, 1.201, 20.482], [5.615, 2.26, 20.639], [5.606, 3.824, 19.237], [9.18, 4.975, 20.959], [0.276, 6.112, 22.581], [5.528, 4.698, 23.059], [5.524, 0.813, 24.547], [0.273, 7.355, 24.17], [8.956, 10.24, 20.939], [3.774, 7.356, 24.17], [0.234, 5.108, 18.844], [9.02, 8.5, 24.595], [3.84, 2.626, 18.89], [8.992, 3.817, 19.324], [3.608, 7.83, 19.008], [7.284, 6.617, 20.564], [0.274, 2.109, 24.164], [2.024, 6.056, 24.537], [3.778, 3.58, 22.772], [2.024, 0.809, 24.537], [0.272, 0.861, 22.581], [7.295, 5.133, 19.267], [7.288, 1.104, 20.328], [7.27, 7.356, 24.171], [7.27, 2.601, 18.712], [2.023, 3.66, 19.136], [2.024, 9.943, 23.065], [5.331, 8.903, 19.164], [3.737, 6.374, 20.48], [1.956, 7.493, 20.786], [7.828, 2.539, 15.954], [2.05, 2.218, 20.669], [8.925, 2.262, 20.693], [3.782, 0.861, 22.583], [2.024, 8.499, 24.593], [3.809, 1.184, 20.495], [0.224, 2.632, 18.952], [7.271, 0.862, 22.584], [0.276, 3.581, 22.77], [5.521, 8.503, 24.599], [2.028, 4.695, 23.059], [9.024, 6.058, 24.539], [5.527, 3.256, 24.585], [0.719, 1.641, 15.727], [0.32, 10.337, 19.049], [5.396, 1.856, 16.453], [7.307, 8.265, 19.202], [7.767, 5.222, 14.799], [7.567, 4.227, 16.216], [9.806, 0.46, 15.735], [4.771, 6.211, 16.948], [6.032, 4.556, 17.063], [3.921, 6.156, 12.804], [4.01, 0.73, 17.095], [5.607, 7.694, 17.461], [7.389, 10.303, 15.627], [10.428, 1.922, 12.139], [8.979, 4.541, 17.268], [0.293, 4.721, 16.871], [10.478, 8.586, 15.067], [1.823, 8.913, 17.15], [3.508, 10.376, 18.91], [8.915, 9.388, 14.693], [2.113, 1.353, 16.899], [2.528, 7.961, 14.223], [7.862, 7.84, 14.939], [7.132, 1.056, 16.955], [1.596, 7.687, 15.87], [4.144, 5.271, 18.705], [4.086, 9.948, 15.965]]}, "structure_after_r2SCAN": {"cell_angstrom": [10.5, 10.5, 30.0], "elements": "O O Si O O O O O O Si Si O Si Si Si O O O Si O O O Si O O O Si Si O O Si O O O Si O Si O O Si O O O O O Si O Si O Si Si O O Si Si Si O O O O O Si O O O O Si Si O O O O Hf O O Hf Hf O O Hf O O O Hf O O O O O O O O O Hf O O O Hf Hf O O Hf O Hf O O Hf O Hf O Hf O O O Hf O Hf Hf O O O O O Hf Hf O Hf Hf Hf Hf O O O O O O Hf O O O O Hf O O Nb O O O O Ge O Nb O O Nb O O O O Ge O O O Nb O O O Nb Nb O O", "tags": "011110111000001011111011111000010110111000100010011000110110111011010101211221211111222112112222112221111222212121111222221121121111112211222222111111111111111111111111111", "positions_angstrom": [[4.499, 5.243, 8.225], [2.117, 2.602, 9.704], [5.452, 5.918, 12.282], [1.862, 3.836, 17.515], [3.037, 6.245, 16.662], [5.368, 9.921, 8.055], [6.553, 6.742, 13.13], [8.971, 0.389, 10.808], [0.221, 6.859, 9.888], [0.792, 3.009, 8.876], [7.914, 2.068, 6.601], [8.447, 5.785, 8.735], [2.76, 0.124, 5.861], [0.438, 2.083, 6.091], [9.06, 6.721, 9.983], [2.792, 8.955, 5.448], [1.215, 6.491, 12.514], [8.466, 8.212, 10.395], [0.38, 5.93, 11.261], [9.228, 5.822, 11.378], [9.065, 9.249, 12.924], [0.823, 3.657, 5.706], [3.079, 9.777, 11.338], [5.958, 0.94, 10.043], [6.831, 9.787, 11.824], [8.124, 2.906, 11.477], [2.404, 3.628, 10.914], [3.788, 9.513, 8.248], [1.086, 4.467, 8.157], [6.609, 2.054, 5.596], [2.963, 7.455, 6.278], [2.882, 8.298, 11.868], [4.731, 3.863, 5.971], [5.97, 4.392, 12.514], [4.965, 4.931, 9.764], [4.02, 1.155, 5.442], [2.654, 7.141, 12.945], [1.796, 0.194, 11.69], [4.351, 10.454, 12.049], [8.201, 5.135, 7.278], [9.337, 1.757, 5.848], [6.716, 5.608, 6.709], [0.062, 3.254, 15.796], [8.079, 3.522, 7.305], [2.84, 0.066, 7.48], [6.01, 0.874, 8.471], [6.023, 3.701, 10.043], [5.057, 2.26, 6.129], [9.622, 5.495, 6.507], [9.367, 1.969, 11.046], [6.543, 3.228, 11.556], [3.342, 8.028, 7.755], [1.396, 0.926, 5.401], [5.08, 5.308, 6.696], [1.513, 1.535, 12.541], [6.94, 6.382, 14.679], [7.493, 1.018, 7.792], [2.571, 2.735, 12.234], [5.526, 6.2, 10.653], [1.676, 6.366, 6.295], [3.626, 4.564, 10.575], [5.78, 0.483, 11.584], [9.948, 2.694, 9.721], [4.261, 6.503, 5.898], [3.385, 9.676, 9.783], [0.342, 6.071, 16.448], [0.707, 5.04, 6.645], [8.383, 9.496, 11.448], [0.707, 1.94, 7.673], [1.048, 4.501, 10.978], [5.08, 1.998, 7.742], [5.97, 1.902, 12.309], [9.022, 4.435, 23.396], [5.545, 9.959, 21.121], [8.106, -0.017, 18.916], [3.77, 1.848, 24.501], [7.27, 1.849, 24.503], [1.723, 1.304, 14.122], [5.519, 5.797, 24.876], [1.892, 8.71, 19.62], [2.063, 9.958, 21.29], [5.525, 6.176, 15.433], [9.08, 7.281, 21.173], [9.132, 8.788, 19.7], [0.266, 8.571, 23.12], [9.023, 2.993, 24.925], [3.77, 8.57, 23.117], [5.349, 4.655, 21.264], [5.713, -0.185, 18.368], [3.774, 5.849, 22.918], [5.472, 7.216, 21.061], [0.185, 7.536, 19.28], [7.264, 8.569, 23.118], [9.015, 9.683, 23.403], [7.268, 5.851, 22.918], [9.016, 0.549, 24.876], [2.089, 4.692, 21.075], [0.265, 6.136, 20.795], [5.518, 9.687, 23.406], [7.274, 3.32, 23.11], [2.019, 2.99, 24.919], [0.249, 0.939, 20.819], [5.594, 2.002, 20.94], [5.573, 3.563, 19.545], [9.153, 4.722, 21.277], [0.27, 5.851, 22.916], [5.523, 4.437, 23.394], [5.519, 0.552, 24.882], [0.267, 7.094, 24.506], [8.957, 9.987, 21.302], [3.768, 7.095, 24.506], [0.203, 4.846, 19.159], [9.014, 8.239, 24.93], [3.806, 2.39, 19.209], [8.974, 3.561, 19.633], [3.631, 7.621, 19.377], [7.294, 6.312, 20.897], [0.268, 1.847, 24.5], [2.018, 5.795, 24.872], [3.772, 3.319, 23.108], [2.018, 0.548, 24.873], [0.266, 0.6, 22.917], [7.28, 4.842, 19.575], [7.285, 0.86, 20.708], [7.265, 7.094, 24.507], [7.242, 2.313, 18.991], [1.988, 3.393, 19.466], [2.018, 9.682, 23.401], [5.384, 8.609, 19.488], [3.745, 6.125, 20.807], [1.954, 7.228, 21.11], [7.802, 2.269, 16.261], [2.032, 1.958, 20.996], [8.903, 2.031, 21.025], [3.776, 0.6, 22.919], [2.018, 8.238, 24.929], [3.781, 0.918, 20.797], [0.2, 2.362, 19.298], [7.266, 0.6, 22.92], [0.27, 3.32, 23.106], [5.515, 8.242, 24.935], [2.022, 4.434, 23.394], [9.019, 5.797, 24.874], [5.521, 2.995, 24.921], [0.816, 1.566, 15.732], [0.287, 10.07, 19.398], [5.376, 1.478, 16.689], [7.321, 7.914, 19.515], [7.752, 4.992, 15.04], [7.577, 3.974, 16.458], [9.947, 0.396, 15.442], [4.794, 5.921, 17.184], [6.038, 4.285, 17.309], [3.938, 6.147, 12.832], [3.953, 0.367, 17.31], [5.612, 7.365, 17.785], [7.685, 10.014, 16.139], [10.492, 1.989, 12.225], [8.962, 4.285, 17.556], [0.274, 4.496, 17.174], [10.482, 8.36, 15.299], [1.786, 8.616, 17.466], [3.434, 10.176, 19.17], [8.971, 9.176, 14.851], [2.101, 1.068, 16.966], [2.482, 7.704, 14.432], [7.866, 7.641, 15.086], [7.109, 0.808, 17.336], [1.624, 7.433, 16.135], [4.16, 5.046, 19.0], [4.04, 9.55, 16.228]]}, "run_times": ["melt and quench of 2 cells with the learned potential PET-MAD, 64 runs (171 atoms): 3,231 to 6,951 s each on 4 vCPUs (AMD EPYC).", "r²SCAN relaxation, 127 runs (171 atoms): 97 to 907 s each on 16 vCPUs (AMD EPYC, Intel Xeon).", "HSE06 single point, 4 runs (171 atoms): 388 to 1,281 s each on 16 vCPUs (AMD EPYC, Intel Xeon)."]}